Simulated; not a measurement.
{"formula": "WB2", "space_group": "P6_3/mmc", "property": "the elastic constants, and the bulk, shear and Young's moduli, in HSE06+D3", "method": {"name": "small strains in HSE06, starting from the crystal as relaxed in HSE06+D3", "program": "dft", "run_in": "HSE06+D3", "as_run": ["The DFT code strained the relaxed crystal in HSE06+D3. Its stresses are corrected for a coarse k-mesh by runs of r²SCAN+rVV10. r²SCAN has next to no gap there, so that correction is rough."], "in_general": "The crystal is relaxed in HSE06, with D3 dispersion if its ground state is in HSE06+D3 or has layers, chains or molecules, and strained slightly along each independent direction, in its magnetic order. Each cell's atoms are relaxed on a coarse k-mesh, and r²SCAN's change of stress on a fine one corrects for that, except in magnetic, correlated or nearly gapless insulators. The moduli are Hill's means at 0 K. The DFT code relaxes the crystal and each strained cell's atoms, and gives the stresses. Our own scripts combine them and fit the constants.", "caveats": ["Those differ slightly, which adds to the error of any difference between the runs, and can by itself fail a check.", "This compound was long called W₂B₅, but is now known to be W₂B₄."]}, "caution": "Some of these results are doubtful; see the notes after them.", "values": {"bulk_modulus_in_HSE06+D3_in_GPa": 367, "shear_modulus_in_HSE06+D3_in_GPa": 270, "Young's_modulus_in_HSE06+D3_in_GPa": 650}, "structure": {"cell": {"a": 2.976, "c": 13.786}, "sites": [["W", "4f", "1/3", "2/3", 0.636], ["B", "2b", 0, 0, 0.25], ["B", "2c", "1/3", "2/3", 0.25], ["B", "4f", "1/3", "2/3", 0.0238]], "relaxed_in": "HSE06+D3", "starting_structure": "a calculated one from the Materials Project"}, "notes_on_the_results": {"notes": ["The DFT code strained the relaxed crystal in HSE06+D3. Its stresses are corrected for a coarse k-mesh by runs of r²SCAN+rVV10. r²SCAN has next to no gap there, so that correction is rough.", "Elastic constants in GPa (atoms relaxed under strains of about 2%, x along a and y in the plane of a and b): C₁₁ = 684, C₁₂ = 159, C₁₃ = 206, C₃₃ = 816, C₄₄ = 275.", "A polycrystal, by Hill's mean: bulk modulus 367 GPa, shear modulus 270 GPa, Young's modulus 650 GPa, Poisson's ratio 0.21.", "With 300 k-points on the coarse mesh in place of 162, the bulk and shear moduli are 368 and 268 GPa, and single strains' stiffnesses move by up to 2%.", "Held at the hybrid's lattice and not its own, and with its atoms relaxed, r²SCAN+rVV10 gives a bulk modulus of 386 GPa and a shear modulus of 265 GPa."], "on_the_method": {"caveats": ["With 300 k-points on the coarse mesh in place of 162, the bulk and shear moduli are 368 and 268 GPa, and single strains' stiffnesses move by up to 2%."]}}, "run_times": {"this_calculation": ["r²SCAN+rVV10 relaxation in a fixed cell for the elastic constants, 5 runs (12 atoms, 1,805 k-points): from 10 s (4 steps) to 90 s (5 steps) on 16 vCPUs, summing to 3.4 min.", "HSE06+D3 relaxation in a fixed cell for the elastic constants, 4 runs (12 atoms, 162 k-points, 5 steps): 63 s to 4.2 min each on 16 vCPUs (AMD EPYC), summing to 8.0 min.", "r²SCAN+rVV10 single point for the elastic constants, 8 runs (12 atoms): from 4 s (162 k-points) to 7 s (300 k-points) on 4 vCPUs (AMD EPYC), summing to 40 s.", "r²SCAN+rVV10 single point for the elastic constants, 4 runs (12 atoms, 1,805 k-points): 6 to 13 s each on 16 vCPUs, summing to 35 s.", "HSE06+D3 single point for the elastic constants, 4 runs (12 atoms, 300 k-points): 34 s to 2.2 min each on 16 vCPUs, summing to 5.1 min.", "Together these used 4.6 vCPU-hours."]}}